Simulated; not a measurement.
{"formula": "CsI", "space_group": "Pm-3m", "property": "the optical frequencies, with the atoms that move in each", "method": {"name": "lattice dynamics at Γ, starting from the crystal as relaxed in revTPSS", "program": "VASP 6.6.1", "run_in": "revTPSS", "as_run": ["VASP calculated the vibrations at Γ from displacements in revTPSS, for the relaxed crystal."], "in_general": "The harmonic frequencies at the zone centre of the primitive cell are calculated in the ground state's own method and magnetic order, for a metal or an insulator. They leave out the longitudinal shift, anharmonicity and the rest of the zone, so they can't show that a crystal is stable. Against 15 or more crystals' measurements, r²SCAN's and HSE06's highest frequency was typically 2 or 3% off, more if soft. Our DFT code gives the force constants, or VASP the forces on displaced atoms, from which our own scripts take them. The scripts impose the crystal's symmetry and the acoustic sum rule, and find the modes."}, "notes": ["VASP calculated the vibrations at Γ from displacements in revTPSS, for the relaxed crystal."], "values": {"lowest_optical_vibration_at_Γ_in_cm⁻¹": 54, "highest_vibration_at_Γ_without_the_longitudinal_shift_in_cm⁻¹": 54}, "structure": {"cell": {"a": 4.613}, "sites": [["Cs", "1a", 0, 0, 0], ["I", "1b", 0.5, 0.5, 0.5]], "relaxed_in": "revTPSS", "starting_structure": "a measured one from the Crystallography Open Database"}, "notes_on_the_results": {"notes": ["Optical vibrations at Γ in cm⁻¹: 54 (×3). Its kinetic energy is 51% I and 49% Cs. In a polar crystal these are the transverse frequencies.", "Each element's frequency in cm⁻¹, if one of its atoms moved in every primitive cell, all in step, with the other atoms held, as a root mean square over sites and directions: Cs 37 and I 38. The root mean square of all the frequencies at Γ, with the three acoustic ones as zero, is 38 cm⁻¹."]}, "run_times": {"this_calculation": ["VASP, revTPSS forces in one displaced cell for Γ phonons, 2 runs (2 atoms, 5×5×5 k-mesh): 22 to 25 s each on 16 vCPUs (Intel Xeon)."]}}